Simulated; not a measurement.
{"formula": "Mg2Sn5", "space_group": "Pmmn", "property": "plasma frequency and Fermi velocity", "method": {"name": "r²SCAN", "program": "The DFT code and BoltzTraP2 26.3.1", "known_error": "In our tests on 28 metals, its plasma frequencies missed the measured ones by 13% in the median and were mostly too high, most of all in the magnets Fe and FeSn, at 1.7 and 2.6 times the measured."}, "notes": ["BoltzTraP2 interpolated the bands from 4972 irreducible k-points. The sums over the Fermi surface are at 300 K, without spin–orbit coupling. The plasma frequency is Drude's, unscreened. All electrons are taken to have one mean free path λ, which isn't calculated. Correlations that make electrons heavier are left out.", "The remaining notes are on the crystal's structure and ground state.", "r²SCAN puts grey tin, the reference for Sn, about 0.1 eV per atom too far below white tin, the metal (against the real difference in Mehl et al., arXiv:2010.07168). So a metal's formation energy can be about 0.1 eV too high for each Sn atom, as our fit to measured intermetallics also finds, with a wide scatter. That changes its energy above the hull only where elemental Sn is a competing phase."], "caution": "The crystal's structure or ground state is in some doubt; see the notes after the results.", "structure": {"origin_choice": 2, "cell": {"a": 4.345, "b": 4.395, "c": 18.826}, "sites": [["Mg", "2a", 0.25, 0.25, 0.144], ["Mg", "2b", 0.25, 0.75, 0.291], ["Sn", "2a", 0.25, 0.25, 0.4276], ["Sn", "2a", 0.25, 0.25, 0.588], ["Sn", "2a", 0.25, 0.25, 0.8504], ["Sn", "2b", 0.25, 0.75, 0.7352], ["Sn", "2b", 0.25, 0.75, 1.0236]], "relaxed_in": "r²SCAN", "starting_structure": "a calculated one from the Open Quantum Materials Database"}, "values": {"plasma_frequency_eV": 5.67, "rms_fermi_velocity_1e5_m_per_s": 8.55, "resistivity_times_mean_free_path_1e-16_ohm_m2": 14.0, "lowest_plasma_frequency_eV": 4.06, "highest_plasma_frequency_eV": 6.34, "resistivity_times_mean_free_path_along_best_axis_1e-16_ohm_m2": 11.3, "resistivity_times_mean_free_path_along_worst_axis_1e-16_ohm_m2": 24.2}, "ground_state": {"method": "r²SCAN", "program": "dft", "energy_above_hull_meV_per_atom": 155, "magnetic_order": "none"}, "notes_on_the_results": {"notes": ["The plasma frequency is 6.34 eV along b, 6.30 along a and 4.06 along c, with a root mean square of 5.67. On their own k-mesh, these sums have 0.43 states per eV and atom at the Fermi level.", "The resistivity times λ is 11.3 × 10⁻¹⁶ Ω m² along b, 11.9 along a and 24.2 along c, with a harmonic mean of 14.0.", "The remaining notes are on the crystal's structure and ground state.", "The crystal's relaxation moved far from the starting structure.", "Another structure of this formula, one from Alexandria in space group P4/mbm, lies 32 meV per atom below the crystal."]}, "run_times": {"this_property": ["r²SCAN single point with band energies, 15 runs (14 atoms, 160 k-points): from 12 s (bands at 126 k-points) to 88 s (bands at 1,243 k-points) on 16 vCPUs, summing to 13 min.", "BoltzTraP2, band interpolation and Boltzmann transport, 5 runs (14 atoms, 14 bands): from 8 s (55 irreducible k-points) to 27 s (1,856 irreducible k-points) on 4 vCPUs (Intel Xeon), summing to 67 s.", "BoltzTraP2, band interpolation and Boltzmann transport (14 atoms, 14 bands, 4,972 irreducible k-points): 86 s on 32 vCPUs (Intel Xeon).", "Together these used 4.3 vCPU-hours."]}}